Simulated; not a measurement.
{"formula": "Pd5Cu3", "space_group": "Cmmm", "property": "orbital make-up of the electronic states", "method": {"name": "r²SCAN, with Löwdin's projections of the states", "program": "our DFT code", "known_error": "In our tests on 61 crystals, our DFT code and VASP agreed within 0.05 eV on a centre and 1 point on a share nine times in ten, but another choice of orbitals often changes a share by 10 to 60% of itself, and typically moves a centre by 0.1 eV, or by 0.3 for an early metal's d and 0.7 for a metal's p."}, "notes": ["Our DFT code projects the states on free atoms' orbitals, made orthogonal by Löwdin's method, and our own script averages over energy, so counts and shares are approximate.", "A shell's centre is the mean energy of the middle 80% of its filled states, over all its element's atoms, and its marks are the means around their 10% and 90% points. Its count includes its share of the bonds, so a formally empty shell has one too.", "Energies are from the Fermi level, and states are counted down to −12 eV. A shell may have gaps between its marks, so its centre is a mean and needn't be a level. Weight in a distant band can pull a mark far out, and the centre too.", "Densities of states are of both spins, and are converged to about 5%, except beside narrow peaks and in dips. Those at the Fermi level are averaged over about 0.1 eV, so beside a steep edge they take in its tail.", "The rest of the states lies in shells that aren't named, such as most elements' outer s, or in no orbital, as between the atoms. Most metals' empty p shells aren't projected on, so their neighbours' counts and shares take in part of that weight."], "structure": {"cell": {"a": 7.433, "b": 7.705, "c": 3.836}, "sites": [["Pd", "2a", 0, 0, 0], ["Pd", "4e", 0.25, 0.25, 0], ["Pd", "4h", 0.2641, 0, 0.5], ["Cu", "2b", 0.5, 0, 0], ["Cu", "4j", 0, 0.2452, 0.5]], "relaxed_in": "r²SCAN", "starting_structure": "a calculated one from the Open Quantum Materials Database"}, "values": {"filled_shells": {"Pd 4d": {"electrons_per_atom": 9.4, "centre_eV": -2.62, "lower_mark_eV": -4.7, "upper_mark_eV": -0.6}, "Cu 3d": {"electrons_per_atom": 9.8, "centre_eV": -2.14, "lower_mark_eV": -3.8, "upper_mark_eV": -0.8}}, "states_at_the_fermi_level_per_eV_per_atom": 0.88, "mean_states_per_eV_per_atom_in_ranges_from_the_fermi_level": {"−1.5 to 0 eV": 1.88, "−0.3 to 0 eV": 1.0, "0 to 0.3 eV": 0.56, "0 to 1.5 eV": 0.34}, "shares_at_the_fermi_level_percent": {"Pd 4d": 77, "Cu 3d": 11, "the rest": 12}, "states_at_the_fermi_level_per_eV_per_atom_of_its_element": {"Pd 4d": 1.08, "Cu 3d": 0.27}}, "ground_state": {"method": "r²SCAN", "program": "our DFT code", "energy_above_hull_meV_per_atom": 15, "magnetic_order": "none"}, "notes_on_the_results": {"notes": ["Within 1.5 eV of the Fermi level the density of states, per eV and atom and averaged over about 0.1 eV, is highest (2.50) at −0.65 eV. Within 1.5 eV of the Fermi level it is lowest (0.22) at the upper end of that range."]}, "run_times": {"this_property": ["Our DFT code, r²SCAN single point with density of states (8 atoms, 441 k-points, 2,448-point k-mesh for the density of states): 21 s on 16 vCPUs (AMD EPYC)."]}}